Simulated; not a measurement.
{"formula": "TlLuTe2", "space_group": "R-3m", "property": "point defect", "of": {"defect": "Fe on Lu's site"}, "method": {"name": "DD-RSH-CAM supercell at one k-point, with the atoms held where r²SCAN+rVV10 left them after a search in PBEsol, and corrected for its size", "program": "VASP 6.6.1, with our DFT code for the band gap and the permittivities, and pydefect 0.10.1 for the correction", "known_error": "Only four levels of V to Ni in semiconductors were checked, which were 0.5 eV from measured ones on average and up to 1.2."}, "notes": ["Charges from +3 to −3 were calculated, in a supercell of 48 atoms whose images lie 12.1 Å apart. There, at one mean-value k-point, away from Γ, VASP relaxed 37 defect structures with PBEsol, and then, with r²SCAN+rVV10, the best at each charge that the defect held. A relaxation stops, often at its first step in the second functional, once it is predicted to gain under 4 meV more in the first or 8 meV in the second, and that gain is counted. One that runs out of steps may have up to 50 meV left. The size correction (after Kumagai and Oba) uses a static permittivity of 19 to 23 by axis.", "Where Fe has a partly filled d or f shell, its levels are less sure, since its structures and spins come from semilocal functionals, and a hybrid too can misplace such a shell.", "Only the nearest neighbours are listed, so longer bonds may be left out.", "The remaining notes are on the crystal's structure and ground state.", "Without spin–orbit coupling, a narrow gap in r²SCAN+rVV10 of a compound of Sb, Te, Hg or Tl can be too wide as well as too narrow.", "With spin–orbit coupling a gap in r²SCAN+rVV10 is usually too narrow, so it needn't be nearer the real one than the gap without."], "caution": "Some of these results are doubtful; see the notes after them.", "structure": {"cell": {"a": 4.336, "c": 24.289}, "sites": [["Tl", "3a", 0, 0, 0], ["Lu", "3b", 0, 0, 0.5], ["Te", "6c", 0, 0, 0.2369]], "relaxed_in": "r²SCAN+rVV10", "starting_structure": "a calculated one from the Materials Project"}, "values": {"host_band_gap_eV": 1.0, "stable_charges": [0, -1], "further_charges_may_be_stable": true, "transition_levels": [{"charges": "0/-1", "above_valence_band_eV": null, "below_conduction_band_eV": null}]}, "ground_state": {"method": "r²SCAN+rVV10", "program": "our DFT code", "energy_above_hull_meV_per_atom": 0, "magnetic_order": "none"}, "notes_on_the_results": {"notes": ["VASP then ran DD-RSH-CAM on four of the defect's structures and on the perfect cell, with the atoms held. Those are the states that were stable in r²SCAN or might become so, with any other spin that lay lowest in PBEsol but that neither of the two could hold, and the hybrid hasn't tested any other charge. The valence-band top is the perfect cell's highest level, moved by r²SCAN's step from its k-point to the true top, and the gap of 1.0 eV is DD-RSH-CAM's by our DFT code. These values leave out spin–orbit coupling, which narrows the ground state's gap by 0.14 eV. DD-RSH-CAM's share of exact exchange falls from 100% at short range to 11% at long range, which is the inverse of the crystal's electronic permittivity, and is half way between at 0.4 Å.", "As the Fermi level rises through the gap, the defect's charge goes from 0 to −1. (0/−1) isn't settled: at a charge of 0, a further hole may well be held like the one before it, but this method can't show by how much. It isn't known whether the defect can turn positive.", "Counting from the valence-band top, the study from r²SCAN+rVV10's energies, in HSE06's gap of 1.0 eV, has (0/−1) not settled; (−1/−2) at 0.62 eV. That puts (−1/−2) 0.34 eV below HSE06's conduction-band bottom.", "At a charge of −1, with four unpaired electrons and 98% of the atoms' spin on one Fe, it has 6 Te at 2.90 to 2.93 Å, where Lu had 6 Te at 3.03 Å.", "In DD-RSH-CAM some of the charge is in a band at a charge of −3, so that state is left out.", "These further numbers aren't settled. By DD-RSH-CAM's own states, at 0, −1, −2 and −3, (0/−1) lies 0.79 eV inside the valence band."]}, "run_times": {"this_property": ["Our DFT code, r²SCAN DFPT permittivity and Born charges with their ground state (4 atoms, 108 k-points, 500-point k-mesh for the density and further k-points of its own for the field's response): 81 s on 4 vCPUs (Intel Xeon Platinum 8488C).", "Our DFT code, RPA@r²SCAN dielectric matrix at one q-point with its ground state (4 atoms, 4 k-points, 1,183 empty bands, 150 eV screening cutoff): 12 s on 16 vCPUs (Intel Xeon).", "Our DFT code, DD-RSH-CAM single point (4 atoms, 108 k-points): 18 s on 16 vCPUs (Intel Xeon).", "Our DFT code, DD-RSH-CAM's screened stand-in single point with band energies (4 atoms, 108 k-points, bands at 3 k-points): 44 s on 16 vCPUs (Intel Xeon).", "Our DFT code, r²SCAN single point, 2 runs (4 atoms): 6 s (81 k-points) and 7 s (338 k-points) on 4 vCPUs.", "Our DFT code, r²SCAN single point with band energies, 2 runs (4 atoms, 196 k-points): 7 s (bands at 14 k-points) and 10 s (bands at 99 k-points) on 4 vCPUs.", "Our DFT code, HSE06 single point with band energies (4 atoms, 108 k-points, bands at 3 k-points): 43 s on 16 vCPUs (Intel Xeon).", "Our DFT code, r²SCAN single point with band energies (4 atoms, 196 k-points, bands at 4 k-points): 11 s on 4 vCPUs (Intel Xeon).", "Our DFT code, r²SCAN DFPT Γ-point phonons, permittivity and Born charges with their ground state (4 atoms, 108 k-points, 256-point k-mesh for the density and further k-points of its own for the field's response): 3.2 min on 4 vCPUs (Intel Xeon).", "pydefect, finite-size charge corrections, 44 runs: 1 to 4 s each on 4 vCPUs, summing to 1.8 min.", "Its runs, timed or not, include those on the perfect crystal, and the semilocal search for the defect's structures."]}}